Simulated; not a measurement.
{"formula": "Sr3Ag2Sc2O5S2", "space_group": "I4/mmm", "property": "Seebeck coefficient against doping and temperature", "of": {"carriers": "holes"}, "method": {"name": "Boltzmann equation at a constant relaxation time, on r²SCAN's bands with spin–orbit coupling", "program": "The DFT code and BoltzTraP2 26.3.1", "known_error": "In our only tests with gaps over 1 eV in r²SCAN, on three oxides and TiCoSb, whose gaps reach 2.2 eV, it fell short of all 14 measured coefficients, typically by a third. Our checks add no k-points between the lines that a note describes, so a value can occasionally be off by several times what they show, above all where many bands cross near an edge, as in a supercell."}, "notes": ["Each mass is that of one parabolic band with as many holes and the same conductivity or Seebeck coefficient.", "While one sign of carrier conducts, the coefficient depends on how the relaxation time changes with energy, and not on its length. The second set of values has scattering in proportion to the density of states, which in doped crystals missed measurements by more, nearly always falling short, and sometimes had the wrong sign.", "The highest power factor is sought among the dopings of 10¹⁷ to 10²¹ per cm³ that give the coefficient the carriers' own sign, and leave the Fermi level within 0.5 eV of the gap.", "Doping only moves the Fermi level in the static crystal's bands, which is crude at 10²¹ per cm³. Phonon drag and polarons are left out, and whether the crystal can be so doped or so heated isn't calculated.", "The remaining notes are on the crystal's structure and ground state.", "r²SCAN puts Cu's and Ag's filled d levels too high, so such a compound's gap is typically 0.8 to 1.5 eV too narrow, and can close."], "caution": "Some of these results are doubtful; see the notes after them.", "values": {"net_doping_per_cm3": [1e+18, 1e+19, 1e+20, 1e+21], "seebeck_coefficient_microvolt_per_K": {"300 K": [620, 422, 225, 50], "600 K": [680, 482, 283, 91], "900 K": [715, 516, 318, 124]}, "seebeck_coefficient_with_scattering_by_density_of_states_microvolt_per_K": {"300 K": [602, 404, 208, 37], "600 K": [661, 463, 265, 67], "900 K": [691, 492, 294, 94]}, "seebeck_coefficient_by_axis_microvolt_per_K": {"a": {"300 K": [620, 422, 225, 50], "600 K": [680, 482, 283, 91], "900 K": [714, 516, 318, 124]}, "c": {"300 K": [704, 507, 319, 116], "600 K": [768, 570, 369, 145], "900 K": [796, 598, 398, null]}}, "conductivity_over_relaxation_time_1e18_per_ohm_m_s": {"300 K": [0.019, 0.19, 1.9, 15], "600 K": [0.016, 0.16, 1.6, 14], "900 K": [0.014, 0.14, 1.4, 12]}, "conductivity_over_relaxation_time_by_axis_1e18_per_ohm_m_s": {"a": {"300 K": [0.028, 0.28, 2.8, 23], "600 K": [0.025, 0.25, 2.4, 20], "900 K": [0.021, 0.21, 2.1, 17]}, "c": {"300 K": [4e-05, 0.00041, 0.0044, 0.11], "600 K": [7.6e-05, 0.00076, 0.008, 0.11], "900 K": [9.5e-05, 0.00095, 0.0097, null]}}, "undoped_seebeck_coefficient_microvolt_per_K": {"900 K": -450}, "undoped_seebeck_coefficient_with_scattering_by_density_of_states_microvolt_per_K": {"900 K": -972}, "undoped_seebeck_coefficient_by_axis_microvolt_per_K": {"a": {"900 K": -395}, "c": {"900 K": -1057}}, "undoped_conductivity_over_relaxation_time_1e18_per_ohm_m_s": {"900 K": 5.8e-05}, "undoped_conductivity_over_relaxation_time_by_axis_1e18_per_ohm_m_s": {"a": {"900 K": 7.9e-05}, "c": {"900 K": 1.4e-05}}, "undoped_carriers_of_each_sign_per_cm3": {"900 K": 1200000000000000.0}, "fermi_level_below_the_valence_band_top_eV": {"300 K": [-0.13, -0.07, 0.0, 0.12], "600 K": [-0.31, -0.19, -0.06, 0.11], "900 K": [-0.5, -0.32, -0.14, 0.09]}, "conductivity_mass_in_electron_masses": {"300 K": [1.5, 1.5, 1.5, 1.8], "600 K": [1.7, 1.7, 1.7, 2.1], "900 K": [2.0, 2.0, 2.0, 2.4]}, "seebeck_mass_in_electron_masses": {"300 K": [2.7, 2.7, 2.6, 1.7], "600 K": [2.1, 2.1, 2.1, 1.6], "900 K": [1.8, 1.8, 1.8, 1.6]}, "highest_power_factor_over_relaxation_time_1e10_W_per_m_K2_s": {"300 K": 10, "600 K": 17, "900 K": 21}, "doping_at_that_power_factor_per_cm3": {"300 K": 2e+20, "600 K": 3e+20, "900 K": 5e+20}, "seebeck_coefficient_at_that_power_factor_microvolt_per_K": {"300 K": 168, "600 K": 182, "900 K": 184}, "gap_of_these_bands_eV": 1.87}, "structure": {"cell": {"a": 4.109, "c": 27.168}, "sites": [["Ag", "4d", 0, 0.5, 0.25], ["Sr", "2a", 0, 0, 0], ["Sr", "4e", 0, 0, 0.1368], ["Sc", "4e", 0, 0, 0.4275], ["O", "2b", 0, 0, 0.5], ["O", "8g", 0, 0.5, 0.0816], ["S", "4e", 0, 0, 0.3136]], "relaxed_in": "r²SCAN", "starting_structure": "a calculated one from the Open Quantum Materials Database"}, "ground_state": {"method": "r²SCAN", "program": "dft", "energy_above_hull_meV_per_atom": 60, "magnetic_order": "none"}, "notes_on_the_results": {"notes": ["The bands have a gap of 1.87 eV, against a gap of 1.88 eV without spin–orbit coupling.", "The sums count the calculated bands' states within 1.2 eV of the band edges, with BoltzTraP2's limit on the Fermi function's argument (fd._FD_XMAX) set to 60. For the second set, our script finds the mean squared velocity at each energy in bins of 0.005 meV, on up to eight randomly shifted k-meshes.", "BoltzTraP2 interpolated the bands from 156 k-points that symmetry leaves distinct, and misses further points near the edges by about 2 meV. The crystal's lattice planes lie up to 13.6 Å apart, so each k-point near a band edge was put on a line of 12 across the zone, at right angles to those planes. As a check, the sums were repeated with lines of half as many, and with a Fourier series that is smoother from one line to the next, each time with other random shifts. That changes the given tables of Seebeck coefficients and conductivities by 5% or less, with a coefficient's size taken as at least 86 μV/K and at most 500. Any that it changes by over 5%, or doesn't give, is null, as is an axis's coefficient wherever its conductivity is. So is any mass or power factor that rests on one, or itself changes by over 10%, or whose best doping isn't settled.", "The undoped values hang on the gap, and the coefficient above all on the assumption that electrons and holes have the same relaxation time. At 900 K they hold only for a perfect crystal, since a real one's defects can outnumber so few carriers. At 300 and 600 K so few carriers cross the gap that they aren't given.", "The values without an axis are for grains of all orientations side by side. It can conduct under 5% as well along c as it does at best, so the coefficient there is of little use."]}, "run_times": {"this_property": ["r²SCAN+SOC single point with band energies, 2 runs (14 atoms, 49 k-points): 19 s (bands at 48 k-points) and 20 s (bands at 30 k-points) on 16 vCPUs.", "r²SCAN+SOC single point with band energies (14 atoms, 49 k-points, bands at 108 k-points): 2.4 min on 4 vCPUs (Intel Xeon).", "BoltzTraP2, band interpolation and Boltzmann transport, 3 runs (14 atoms, 8 bands): from 9 s (85 irreducible k-points) to 13 s (156 irreducible k-points) on 4 vCPUs (AMD EPYC), summing to 34 s.", "Together these used 22 vCPU-minutes."]}}